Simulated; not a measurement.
{"series": "Ions by the loss of thf from Cu(thf)X, in the gas", "what_changes": "the ligand X", "about": "These values are gathered from the members' own records, and the series may have further members that aren't given here. A pair of members is compared in the methods that have both. The methods disagree on it if two put it in opposite orders, each by more than any stated margin, and it's otherwise too close to tell if one is within that margin. Signs are counted likewise. A percentage is null where the mean size is within the margin. Agreement between methods doesn't show that they're right.", "quantities": [{"quantity": "the threshold at 0 K of dissociative ionisation, in eV", "methods_and_checks": ["A threshold is the least energy that an electron has to bring for the parts at rest, with no barrier or resonance calculated, and a negative one means that the step gives out energy. Single points in PySCF, in a triple-zeta basis with diffuse functions (quadruple zeta for CCSD(T)), on ωB97X-D3(BJ) structures, with a shared spin–orbit shift and, unless the value is vertical, zero-point energy. A member may never have been made. Each ion has the lowest form that any start reached. Other isomers weren't searched for, and may lie lower. The check that follows covers only the members that are marked as within it. On 16 measured thresholds of dissociative ionisation (of halomethanes, three hydrides and three carbonyls), ωB97M-V is off by a mean of 0.25 eV (2.1%), which passes the limit of 3% that was set beforehand, as do its trends."], "members": [{"member": "e⁻ + CuCp(thf) → CuCp⁺ + THF + 2 e⁻ (X = Cp)", "ωB97M-V": 8.56, "PBE0-D3(BJ)": 8.52, "r²SCAN-D4": 8.65, "B2GP-PLYP-D3(BJ)": 8.78}, {"member": "e⁻ + CuCl(thf) → CuCl⁺ + THF + 2 e⁻ (X = Cl)", "note": "ωB97M-V is 0.38 eV from CCSD(T) for this value, so the main value is unsure.", "ωB97M-V": 11.44, "PBE0-D3(BJ)": 11.35, "r²SCAN-D4": 11.43, "B2GP-PLYP-D3(BJ)": 11.67, "CCSD(T)": 11.82}, {"member": "e⁻ + Cu(acac)(thf) → Cu(acac)⁺ + THF + 2 e⁻ (X = acac, acetylacetonato)", "note": "The double hybrid lies 0.75 eV outside the other functionals' range for this value. Either side may be wrong, as where one determinant describes a species badly.", "ωB97M-V": 8.61, "PBE0-D3(BJ)": 8.34, "r²SCAN-D4": 8.24, "B2GP-PLYP-D3(BJ)": 9.36}], "agreement": {"margin": 0.05, "all methods": {"on_each_member's_sign": {"agree": 3, "disagree": 0}, "on_each_pair's_order": {"agree": 2, "disagree": 1}}, "PBE0-D3(BJ) against ωB97M-V": {"on_each_member's_sign": {"agree": 3, "disagree": 0}, "on_each_pair's_order": {"agree": 2, "disagree": 0, "too_close_to_tell": 1}, "mean_difference": -0.133, "mean_absolute_difference_as_percent_of_the_mean_size": 1.4, "mean_absolute_difference_in_changes_between_members_as_percent_of_their_mean_size": 8.0}, "r²SCAN-D4 against ωB97M-V": {"on_each_member's_sign": {"agree": 3, "disagree": 0}, "on_each_pair's_order": {"agree": 2, "disagree": 0, "too_close_to_tell": 1}, "mean_difference": -0.0967, "mean_absolute_difference_as_percent_of_the_mean_size": 1.6, "mean_absolute_difference_in_changes_between_members_as_percent_of_their_mean_size": 16.0}, "B2GP-PLYP-D3(BJ) against ωB97M-V": {"on_each_member's_sign": {"agree": 3, "disagree": 0}, "on_each_pair's_order": {"agree": 2, "disagree": 0, "too_close_to_tell": 1}, "mean_difference": 0.4, "mean_absolute_difference_as_percent_of_the_mean_size": 4.2, "mean_absolute_difference_in_changes_between_members_as_percent_of_their_mean_size": 18.4}}}, {"quantity": "the threshold at 0 K of dissociative attachment, with the electron on what remains, in eV", "methods_and_checks": ["A threshold is the least energy that an electron has to bring for the parts at rest, with no barrier or resonance calculated, and a negative one means that the step gives out energy. Single points in PySCF, in a triple-zeta basis with diffuse functions (quadruple zeta for CCSD(T)), on ωB97X-D3(BJ) structures, with a shared spin–orbit shift and, unless the value is vertical, zero-point energy. A member may never have been made. Each ion has the lowest form that any start reached. Other isomers weren't searched for, and may lie lower. Thresholds of attachment aren't checked against measurements."], "members": [{"member": "e⁻ + CuCp(thf) → CuCp⁻ + THF (X = Cp)", "note": "CuCp⁻ keeps 1 imaginary mode, of up to 67i cm⁻¹, which pushing the atoms that way didn't remove.", "ωB97M-V": 0.33, "PBE0-D3(BJ)": 0.21, "r²SCAN-D4": 0.25, "B2GP-PLYP-D3(BJ)": 0.39}, {"member": "e⁻ + CuCl(thf) → CuCl⁻ + THF (X = Cl)", "ωB97M-V": 0.12, "PBE0-D3(BJ)": 0.01, "r²SCAN-D4": 0.04, "B2GP-PLYP-D3(BJ)": 0.23, "CCSD(T)": 0.35}, {"member": "e⁻ + Cu(acac)(thf) → Cu(acac)⁻ + THF (X = acac, acetylacetonato)", "ωB97M-V": 0.58, "PBE0-D3(BJ)": 0.45, "r²SCAN-D4": 0.47, "B2GP-PLYP-D3(BJ)": 0.68}], "agreement": {"margin": 0.05, "all methods": {"on_each_member's_sign": {"agree": 2, "disagree": 0, "too_close_to_tell": 1}, "on_each_pair's_order": {"agree": 3, "disagree": 0}}, "PBE0-D3(BJ) against ωB97M-V": {"on_each_member's_sign": {"agree": 2, "disagree": 0, "too_close_to_tell": 1}, "on_each_pair's_order": {"agree": 3, "disagree": 0}, "mean_difference": -0.12, "mean_absolute_difference_as_percent_of_the_mean_size": 35.0, "mean_absolute_difference_in_changes_between_members_as_percent_of_their_mean_size": 4.3}, "r²SCAN-D4 against ωB97M-V": {"on_each_member's_sign": {"agree": 2, "disagree": 0, "too_close_to_tell": 1}, "on_each_pair's_order": {"agree": 3, "disagree": 0}, "mean_difference": -0.09, "mean_absolute_difference_as_percent_of_the_mean_size": 26.2, "mean_absolute_difference_in_changes_between_members_as_percent_of_their_mean_size": 6.5}, "B2GP-PLYP-D3(BJ) against ωB97M-V": {"on_each_member's_sign": {"agree": 3, "disagree": 0}, "on_each_pair's_order": {"agree": 3, "disagree": 0}, "mean_difference": 0.09, "mean_absolute_difference_as_percent_of_the_mean_size": 26.2, "mean_absolute_difference_in_changes_between_members_as_percent_of_their_mean_size": 10.9}}}]}